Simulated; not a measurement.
{"formula": "CuAl2Te3I", "space_group": "Cm", "property": "Bader charges", "method": {"name": "r²SCAN+rVV10, with Bader's analysis of the density", "program": "our DFT code", "known_error": "In our tests on over 100 crystals, our DFT code's and VASP's mean charges of an element differed by 0.01 e in the median, and by about 0.3 e at most, in perchlorates, where our DFT code's match a calculation with all the electrons."}, "notes": ["Sites are numbered by element in the order of the structure's list, and are given only where an element's atoms differ by 0.05 e or more.", "A Bader charge is not an oxidation state: in a salt it's usually smaller, and in an alloy it also counts how the atoms share the space.", "Our own script averages the atoms' charges, and gives any maximum of the density on a bond between two like atoms of a non-metal or metalloid to those atoms.", "The values leave out spin–orbit coupling.", "The remaining notes are on the crystal's structure and ground state.", "r²SCAN binds monovalent Cu in halides too weakly against divalent Cu and the metal, by 0.3 to 0.5 eV for each Cu atom in our tests against measurement. So it makes the real CuCl, CuBr and CuI unstable, and halides with less Cu too stable.", "r²SCAN+rVV10 puts Cu's and Ag's filled d levels too high, so such a compound's gap is typically 0.6 to 1.1 eV too narrow, and can close."], "structure": {"cell": {"a": 13.944, "b": 4.189, "c": 7.41, "beta": 98.9}, "sites": [["Cu", "2a", 0, 0, 0], ["Al", "2a", 0.2529, 0, 0.7468], ["Al", "2a", 0.5008, 0, 0.4967], ["Te", "2a", 0.4428, 0, 0.8186], ["Te", "2a", 0.6941, 0, 0.5381], ["Te", "2a", 0.9359, 0, 0.3045], ["I", "2a", 0.192, 0, 0.0546]], "relaxed_in": "r²SCAN+rVV10", "starting_structure": "a calculated one, made by putting other elements into a structure from the Materials Project or the Crystallography Open Database and relaxing it with the learned potential PET-OMat"}, "values": {"mean_charges_e": {"Cu": 0.25, "Al": 2.0, "Te": -1.2, "I": -0.66}, "charges_of_unlike_sites_e": {"Te1": -1.1, "Te2": -1.34, "Te3": -1.15}, "mean_basin_volumes_Å3": {"Cu": 16.9, "Al": 8.4, "Te": 44.7, "I": 45.8}}, "ground_state": {"method": "r²SCAN+rVV10", "program": "our DFT code", "energy_above_hull_meV_per_atom": 23, "magnetic_order": "none"}, "run_times": {"this_property": ["Our DFT code, r²SCAN+rVV10 single point with Bader charges (7 atoms, 200 k-points): 52 s on 4 vCPUs (Intel Xeon)."]}}